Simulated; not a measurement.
{"formula": "C26H36N2O4", "space_group": "P-1", "property": "Bader charges", "method": {"name": "r²SCAN+rVV10, with Bader's analysis of the density", "program": "our DFT code", "known_error": "In our tests on over 100 crystals, our DFT code's and VASP's mean charges of an element differed by 0.01 e in the median, and by about 0.3 e at most, in perchlorates, where our DFT code's match a calculation with all the electrons."}, "notes": ["Sites are numbered by element in the order of the structure's list, and are given only where an element's atoms differ by 0.05 e or more.", "A Bader charge is not an oxidation state: in a salt it's usually smaller, and in an alloy it also counts how the atoms share the space.", "Our own script averages the atoms' charges, and gives any maximum of the density on a bond between two like atoms of a non-metal or metalloid to those atoms.", "The remaining notes are on the crystal's structure and ground state.", "In a crystal of molecules, the gap in r²SCAN+rVV10 was typically 35 to 45% narrower than by G₀W₀ in our tests."], "values": {"mean_charges_e": {"C": 0.2, "H": 0.06, "O": -1.18, "N": -1.29}, "charges_of_unlike_sites_e": {"C1": 0.35, "C2": 0.62, "C3": 0.54, "C4": 0.47, "C5": 0.7, "C6": -0.02, "C7": 0.03, "C8": 0.03, "C9": -0.04, "C10": -0.01, "C11": -0.04, "C12": -0.03, "C13": 0.03, "H1": 0.04, "H2": 0.03, "H3": 0.03, "H4": 0.04, "H5": 0.62, "H6": 0.0, "H7": -0.01, "H8": 0.01, "H9": 0.05, "H10": 0.02, "H11": 0.05, "H12": -0.02, "H13": 0.04, "H14": 0.01, "H15": -0.03, "H16": 0.1, "H17": 0.0, "H18": 0.05, "O1": -1.15, "O2": -1.21}, "mean_basin_volumes_Å3": {"C": 9.1, "H": 6.4, "O": 14.5, "N": 14.2}}, "structure": {"cell": {"a": 6.806, "b": 6.771, "c": 12.385, "alpha": 91.41, "beta": 99.03, "gamma": 100.24}, "sites": [["C", "2i", -0.0122, 0.3181, 0.3883], ["C", "2i", 0.0663, 0.1616, 0.7923], ["C", "2i", 0.089, 0.9884, 0.8504], ["C", "2i", 0.0758, 0.2957, 0.0674], ["C", "2i", 0.2094, 0.4474, 0.691], ["C", "2i", 0.2333, 0.2713, 0.7519], ["C", "2i", 0.208, 0.2941, 0.4015], ["C", "2i", 0.2522, 0.1082, 0.46], ["C", "2i", 0.2767, 0.9305, 0.8695], ["C", "2i", 0.2893, 0.3824, 0.0529], ["C", "2i", 0.4204, 0.2071, 0.7706], ["C", "2i", 0.4426, 0.0397, 0.8293], ["C", "2i", 0.4756, 0.0944, 0.4731], ["H", "2i", 0.0274, 0.7303, 0.011], ["H", "2i", 0.0597, 0.6695, 0.5315], ["H", "2i", 0.0181, 0.3952, 0.1211], ["H", "2i", 0.1102, 0.8148, 0.6559], ["H", "2i", 0.0951, 0.6578, 0.2685], ["H", "2i", 0.1621, 0.9737, 0.4136], ["H", "2i", 0.2051, 0.1087, 0.5406], ["H", "2i", 0.2508, 0.2889, 0.3198], ["H", "2i", 0.2961, 0.8, 0.9159], ["H", "2i", 0.2957, 0.5307, 0.0198], ["H", "2i", 0.3434, 0.5294, 0.6616], ["H", "2i", 0.3024, 0.4292, 0.4459], ["H", "2i", 0.3443, 0.2857, -0.0027], ["H", "2i", 0.3904, 0.4, 0.1316], ["H", "2i", 0.4341, 0.7733, 0.478], ["H", "2i", 0.4117, 1.0067, 0.1555], ["H", "2i", 0.4773, 0.9004, 0.6077], ["H", "2i", 0.4526, 0.709, 0.2615], ["O", "2i", 0.0823, 0.108, 0.1174], ["O", "2i", 0.1144, 0.7829, 0.2232], ["N", "2i", 0.0376, 0.5043, 0.6722]], "relaxed_in": "r²SCAN+rVV10", "starting_structure": "a measured one from the Crystallography Open Database"}, "ground_state": {"method": "r²SCAN+rVV10", "program": "our DFT code", "energy_above_hull_meV_per_atom": 149, "magnetic_order": "none"}, "notes_on_the_results": {"notes": ["The remaining notes are on the crystal's structure and ground state.", "Its volume ends 7% smaller than in the measured structure from which it began. The calculation leaves out thermal and zero-point expansion."]}, "run_times": {"this_property": ["Our DFT code, r²SCAN+rVV10 single point with Bader charges (68 atoms, 80 k-points): 44 s on 16 vCPUs (AMD EPYC)."]}}